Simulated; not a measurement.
{"formula": "Sc2RhAl8", "space_group": "P4/mmm", "property": "relaxed structure and formation energy", "method": {"name": "r²SCAN", "program": "dft", "known_error": "On alloys and other crystals with few anions or none in our tests, it missed measured formation enthalpies by 0.05 eV per atom and volumes by 1.5% on average. Its competing phases and elements may have used one too. Put on one zero, their energies agreed within 0.13 meV per atom in nine of ten, but about one magnetic run in fifty ended in another state."}, "notes": ["A learned potential took the relaxation's first steps, and DFT finished it. No distortion of lower symmetry was looked for, except any that an order of spins or orbitals brings, so the crystal may be unstable against one.", "The hull is built from a list of measured and predicted phases of these elements, in the same method. Most of those were relaxed by a learned potential and then loosely by DFT, which in a few left the potential's cell as it was.", "In our tests the cohesive energies of 22 transition metals missed by 0.4 eV per atom on average, and a compound carries its elements' errors in proportion.", "The states at the Fermi level are averaged over about 0.1 eV.", "A label such as Al1 counts that element's sites, in the structure's order.", "The formation energy is relative to hcp Sc (ferromagnetic in r²SCAN, unlike the real metal; the moments lower it by about 40 meV per atom), fcc Rh and fcc Al.", "Our list of phases has no other structure of this formula, so none was compared."], "structure": {"cell": {"a": 4.152, "c": 10.824}, "sites": [["Sc", "2g", 0, 0, 0.3127], ["Rh", "1a", 0, 0, 0], ["Al", "2e", 0, 0.5, 0.5], ["Al", "2h", 0.5, 0.5, 0.3091], ["Al", "4i", 0, 0.5, 0.1271]], "relaxed_in": "r²SCAN", "before_relaxation": {"source": "a calculated one from the Alexandria database", "space_group": "P4/mmm", "cell": {"a": 4.178, "c": 10.845}, "sites": [["Sc", "2g", 0, 0, 0.3133], ["Rh", "1a", 0, 0, 0], ["Al", "2e", 0, 0.5, 0.5], ["Al", "2h", 0.5, 0.5, 0.3095], ["Al", "4i", 0, 0.5, 0.1271]]}}, "values": {"formation_energy_eV_per_atom": -0.601, "energy_above_hull_meV_per_atom": 1, "cohesive_energy_eV_per_atom": 4.44, "band_gap_eV": 0.0, "states_at_fermi_level_per_eV_per_atom": 0.29, "unenhanced_sommerfeld_coefficient_mJ_per_K2_per_mol_of_atoms": 0.68, "density_g_per_cm3": 3.64, "volume_Å3_per_atom": 16.97, "magnetic_order": "none", "dimensions_of_bonding": 3, "is_polar": false, "nearest_neighbours_Å": {"Rh–Al": 2.49, "Al–Al": 2.75, "Sc–Al": 2.89}, "neighbours": {"Sc": "12 Al (4 at 2.89, 4 at 2.90 and 4 at 2.94 Å) and 1 Rh at 3.38 Å", "Rh": "8 Al at 2.49 Å and 2 Sc at 3.38 Å", "Al1": "4 Sc at 2.90 Å and 8 Al (4 at 2.93 and 4 at 2.94 Å) [cuboctahedron]", "Al2": "8 Al (4 at 2.86 and 4 at 2.93 Å) and 4 Sc at 2.94 Å [cuboctahedron]", "Al3": "2 Rh at 2.49 Å (113° apart), 7 Al (1 at 2.75, 2 at 2.86 and 4 at 2.94 Å) and 2 Sc at 2.89 Å"}, "lowest_mixture_of_other_formulas": [{"formula": "ScRhAl5", "space_group": "P4/mmm", "share_of_atoms": 0.636, "formation_energy_eV_per_atom": -0.671, "structure_is_from": "OQMD"}, {"formula": "ScAl3", "space_group": "Pm-3m", "share_of_atoms": 0.364, "formation_energy_eV_per_atom": -0.481, "structure_is_from": "the Materials Project"}], "energy_above_that_mixture_meV_per_atom": 1}, "notes_on_the_results": {"notes": ["The relaxed crystal is itself among the listed phases, one from Alexandria.", "No lower state came from starting with parallel or opposed spins."]}, "run_times": {"relaxation_and_ground_state": ["The learned potential PET-MAD, first guess at the structure, which DFT may not use (11 atoms): 12 s on 4 vCPUs (AMD EPYC).", "r²SCAN single point, 8 runs (11 atoms): from 7 s (200 k-points, light settings) to 18 s (486 k-points) on 4 vCPUs (AMD EPYC), summing to 88 s.", "r²SCAN single point, 4 runs (22 atoms, spin-polarised, light settings): from 11 s (100 k-points) to 13 s (108 k-points) on 16 vCPUs (AMD EPYC), summing to 48 s.", "r²SCAN relaxation, 2 runs (11 atoms, 5 steps): 9 s (486 k-points) and 11 s (196 k-points) on 16 vCPUs (AMD EPYC).", "r²SCAN single point with band energies (11 atoms, 256 k-points, bands at 126 k-points): 9 s on 16 vCPUs (AMD EPYC).", "Together these used 27 vCPU-minutes."]}}